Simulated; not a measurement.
{"property": "adsorption energy", "adsorbate": "TaF5", "adsorbate_name": "tantalum pentafluoride", "adsorbate_formula": "F5Ta", "surface": "Ir(111), with a quarter layer of O in fcc hollows (2×2)", "series": ["Adsorption of compounds of Ta on Ir(111), with a quarter layer of O in fcc hollows (2×2), changing the ligands"], "definition": "The energy of the slab with one adsorbate, less those of the relaxed clean slab and the free adsorbate, so that a negative one means binding. It has no zero-point, thermal or spin–orbit term.", "method": "Plane-wave PAW DFT, with a dipole correction and Gaussian smearing of 0.2 eV, extrapolated to none. r²SCAN+rVV10 relaxed the slabs at a cutoff of 570 eV with a shifted 2×2 mesh, and their energies are single points with a shifted 3×3 mesh. rev-vdW-DF2 and vdW-DF2 each relaxed the lowest structure and its references again, with no search of its own (so a looser form may be lower in it) and with the slab scaled to its own lattice, at 510 eV (570 for vdW-DF2). The free adsorbate is in a box, at Γ with 0.01 eV of smearing. The DFT code's cutoffs are the middle of a smooth edge, and its single points have its search for lower electronic states. The slab's runs have no spin.", "slab": "The slab was cut from the bulk crystal, with 4 atomic layers. The lowest 2 are held at the bulk's places. Its cell has 64 Ir and 4 O, and one adsorbate on one side, which is 0.98 per nm².", "search": "The learned potential PET-MAD with D3 and another learned potential proposed poses from 208 starts and 48 further moves. DFT took a few steps in 10 trials, and went on to relax 3. The search was for the whole molecule, and didn't look for its reactions, whose products may lie much lower. Starts were put in contact, so a barrier may lie between the gas and a structure here.", "known_errors": "This sort of face wasn't checked against measurements. On others r²SCAN+rVV10 mostly bound small adsorbates too strongly, with mean errors of 23% for atoms, radicals and CO on bare metals, 31% for other molecules there and 41% on bare conducting compounds. Against the RPA on its own structures, on Cu, Ru, Mo and TiN, r²SCAN+rVV10 bound molecules more strongly by 0.42 eV on average (44%, in 38 cases), and atoms and radicals by 0.45 eV (12%, in 17). rev-vdW-DF2 did so by 21% and 13%. In 70 random cases, two searches that were at least as thorough as this one differed by over 0.05 eV in five (by up to 1.2 eV, or about 50%), and in a sixth only one of them found a minimum with the molecule whole. So a lower structure is missed in a few per cent or more. In 25 cases, 1.3 to 2 times the area moved the energy by 0.02 eV on average (1%), and 0.19 at most. On ten metallic faces two more held layers moved CO's and O's energies by 0.06 eV on average (2%), and by 0.13 at most. ", "notes": ["The energies count from a single molecule, but its vapour can be largely dimers or larger clusters, from which it would bind less strongly."], "adsorption_energy_eV": {"r²SCAN+rVV10": -1.53, "rev-vdW-DF2": -1.09, "vdW-DF2": -0.95}, "agreement": "The 3 functionals agree on the sign. They span 0.58 eV, or 38% of r²SCAN+rVV10's value.", "in_r²SCAN+rVV10": {"geometry": {"about": "A bond here is a distance within 0.4 Å of the sum of two covalent radii, or 0.3 Å with H.", "binding": "Its Ta is bonded to 1 O of the surface; 2 of its F are each bonded to 1 Ir of the surface. Within the slab 2 Ir–O bonds opened.", "bonds_to_the_surface": {"adsorbate Ta (which had bonds to 5 F) to surface O (which had bonds to 3 Ir)": {"ang": [1.88], "bond_index_ICOBI": [1.05]}, "adsorbate F (which had bonds to 1 Ta) to surface Ir": {"ang": [2.09], "bond_index_ICOBI": [0.23]}, "adsorbate F (which had bonds to 1 Ta) to surface Ir (which had 1 O among its neighbours)": {"ang": [2.12], "bond_index_ICOBI": [0.22]}}, "height_of_its_lowest_F_over_the_outermost_O_ang": 0.65, "its_most_changed_bonds_free_and_adsorbed_ang": {"Ta–F": [[1.842, 2.088], [1.877, 2.078], [1.842, 1.879], [1.877, 1.851]]}, "largest_move_in_the_slab_but_for_H_ang": {"O": 1.69}, "shortest_distance_to_its_periodic_images_ang": 8.04}, "parts_of_the_energy_eV": {"straining_the_slab": 1.86, "straining_the_adsorbate": 2.42, "joining_the_two_in_those_shapes": -5.81}, "rVV10's_term_within_the_whole_eV": -0.45, "bader_charges_e": {"net_on_the_adsorbate's_atoms": -0.16, "at_its_closest_bonds_before_and_after": {"adsorbate Ta (which had bonds to 5 F)": [3.2, 3.17], "surface O (which had bonds to 3 Ir)": [-0.83, -1.04], "surface Ir": [-0.06, 0.21], "adsorbate F (which had bonds to 1 Ta)": [-0.63, -0.69]}}, "dipole_of_the_free_adsorbate_debye": 0.01, "work_function_clean_and_covered_eV": [5.76, 6.75], "d_band_centre_of_the_clean_site_from_the_fermi_level_eV": {"Ir": -2.27}, "vibrations": {"about": "Harmonic and unscaled. The slab is fixed but for atoms bonded to the adsorbate (unless 6.5 or more times as heavy as their partner), so some modes are partly the slab's. The zero-point change is with all of it fixed. The adsorbed list has only modes with over 12% of their kinetic energy on the adsorbate, so it may lack the Ta–O stretching against the surface, in which mostly the slab's lighter atom moves. Modes against the surface are rough, and those under 100 cm⁻¹ aren't listed.", "free_per_cm": [738, 713, 711, 660, 649, 280, 279, 237, 204, 203, 104, 102], "adsorbed_per_cm": [803, 697, 683, 639, 450, 410, 391, 331, 318, 266, 239, 227, 184, 181, 159, 131, 107], "change_of_zero_point_energy_on_adsorption_eV": 0.02}, "other_relaxed_structures": [{"binding": "Its Ta is bonded to 1 O of the surface; 1 of its F is bonded to 1 Ir of the surface.", "closest_bonds": ["adsorbate Ta (which had bonds to 5 F) to surface O (which had bonds to 3 Ir), 2.12 Å", "adsorbate F (which had bonds to 1 Ta) to surface Ir, 2.24 Å"], "energy_from_the_same_zero_eV": -1.34}], "structure": {"about": "In Å, from the slab's nearest atom, with z along the outward normal.", "cell_ang": [[10.844, 0.0, 0.0], [-5.422, 9.391, 0.0], [0.0, 0.0, 29.0]], "adsorbate": ["Ta 0.01 -1.27 1.38", "F -1.39 -0.56 2.38", "F 1.42 -0.57 2.35", "F 0.01 -2.97 2.18", "F -1.36 -2.23 0.14", "F 1.36 -2.25 0.13"], "nearest_atoms_of_the_slab": ["O 0.00 0.00 0.00", "Ir 1.37 -2.28 -1.96", "Ir -1.37 -2.30 -1.97", "O 4.08 -0.74 -0.70", "O 1.38 -5.40 -0.71", "Ir 0.01 0.09 -1.95", "Ir 2.72 0.11 -1.94", "Ir 4.10 -2.35 -1.93", "Ir -4.03 -2.27 -2.00", "Ir -2.66 -4.63 -1.94", "Ir -0.04 -4.63 -1.94", "Ir 2.79 -4.61 -1.92", "Ir -2.74 0.09 -2.01"]}}, "as_the_other_functionals_relaxed_it": {"rev-vdW-DF2": {"lattice_longer_by_percent": 0.6, "bond_from_its_Ta_to_O_ang": 1.89}, "vdW-DF2": {"lattice_longer_by_percent": 4.0, "bond_from_its_Ta_to_O_ang": 1.92}}, "orbital_levels_from_the_vacuum_eV": {"about": "An empty level within 1.2 eV of the vacuum is left out.", "r²SCAN+rVV10": {"free_adsorbate": {"highest_filled": -10.66, "lowest_empty": -3.19}}}, "runs_below": "They are those on the slab with its adsorbate, and any that ran out of memory. The references' had like inputs, and are left out with their warnings. The first steps were stopped after six on purpose, which the DFT code can call a failure.", "run_times": ["relaxations with a learned potential, and not DFT (74 atoms): 27 s on one shared H100.", "search for poses with the learned potential PET-MAD-S 1.6.0 and D3 (74 atoms): 1,155 s on 16 vCPUs (AMD EPYC).", "r²SCAN+rVV10 first steps from several poses in the DFT code, 3 runs (74 atoms): 1,085 to 2,162 s each on 8 vCPUs (Intel Xeon).", "r²SCAN+rVV10 relaxation (74 atoms): 1,198 s on 8 vCPUs (Intel Xeon).", "r²SCAN+rVV10 forces at displaced structures, for vibrations, in the DFT code (74 atoms): 3,760 s on 8 vCPUs (AMD EPYC).", "run in the DFT code that needed more memory: 1,019 s on 8 vCPUs (AMD EPYC).", "r²SCAN+rVV10 single point (74 atoms): 1,429 s on 16 vCPUs (Intel Xeon).", "r²SCAN+rVV10 single point (74 atoms): 783 s on 8 vCPUs (Intel Xeon).", "rev-vdW-DF2 relaxation (74 atoms): 342 s on 8 vCPUs (Intel Xeon).", "rev-vdW-DF2 single point (74 atoms): 275 s on 8 vCPUs (Intel Xeon).", "vdW-DF2 relaxation (74 atoms): 399 s on 8 vCPUs (Intel Xeon).", "vdW-DF2 single point (74 atoms): 95 s on 16 vCPUs (AMD EPYC)."]}